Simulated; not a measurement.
{"formula": "YIr2Al3", "space_group": "P6/mmm", "property": "orbital make-up of the electronic states", "method": {"name": "r²SCAN, with Löwdin's projections of the states", "program": "our DFT code", "known_error": "In our tests on 61 crystals, our DFT code and VASP agreed within 0.05 eV on a centre and 1 point on a share nine times in ten, but another choice of orbitals often changes a share by 10 to 60% of itself, and typically moves a centre by 0.1 eV, or by 0.3 for an early metal's d and 0.7 for a metal's p."}, "notes": ["Our DFT code projects the states on free atoms' orbitals, made orthogonal by Löwdin's method, and our own script averages over energy, so counts and shares are approximate.", "A shell's centre is the mean energy of the middle 80% of its filled states, over all its element's atoms, and its marks are the means around their 10% and 90% points. Its count includes its share of the bonds, so a formally empty shell has one too.", "Energies are from the Fermi level, and states are counted down to −12 eV, or −17 for Y 4d and Al 3p. A shell may have gaps between its marks, so its centre is a mean and needn't be a level. Weight in a distant band can pull a mark far out, and the centre too.", "Densities of states are of both spins, and are converged to about 5%, except beside narrow peaks and in dips. Those at the Fermi level are averaged over about 0.1 eV, so beside a steep edge they take in its tail.", "The rest of the states lies in shells that aren't named, such as most elements' outer s, or in no orbital, as between the atoms. Most metals' empty p shells aren't projected on, so their neighbours' counts and shares take in part of that weight.", "The d shell of Y is wide enough to take in part of the neighbours' states, so its weight in the filled states and at the Fermi level can be too high.", "These states are calculated without spin–orbit coupling, which would split Ir 5d."], "caution": "The crystal's structure or ground state is in some doubt; see the notes after the results.", "structure": {"cell": {"a": 5.388, "c": 4.071}, "sites": [["Y", "1a", 0, 0, 0], ["Ir", "2c", "1/3", "2/3", 0], ["Al", "3g", 0.5, 0, 0.5]], "relaxed_in": "r²SCAN", "starting_structure": "a calculated one from the Alexandria database"}, "values": {"filled_shells": {"Y 4d": {"electrons_per_atom": 2.1, "centre_eV": -2.29, "lower_mark_eV": -6.1, "upper_mark_eV": -0.3}, "Ir 5d": {"electrons_per_atom": 8.2, "centre_eV": -2.95, "lower_mark_eV": -5.0, "upper_mark_eV": -0.8}, "Al 3p": {"electrons_per_atom": 2.2, "centre_eV": -3.97, "lower_mark_eV": -7.8, "upper_mark_eV": -0.7}}, "states_at_the_fermi_level_per_eV_per_atom": 0.39, "mean_states_per_eV_per_atom_in_ranges_from_the_fermi_level": {"−1.5 to 0 eV": 0.6, "−0.3 to 0 eV": 0.49, "0 to 0.3 eV": 0.36, "0 to 1.5 eV": 0.37}, "shares_at_the_fermi_level_percent": {"Al 3p": 35, "Ir 5d": 28, "Y 4d": 26, "the rest": 10}, "states_at_the_fermi_level_per_eV_per_atom_of_its_element": {"Y 4d": 0.62, "Ir 5d": 0.34, "Al 3p": 0.28}}, "ground_state": {"method": "r²SCAN", "program": "our DFT code", "energy_above_hull_meV_per_atom": 87, "magnetic_order": "ferromagnetic", "kind_of_order_is_decided_in_this_method": false}, "notes_on_the_results": {"notes": ["Within 1.5 eV of the Fermi level the density of states, per eV and atom and averaged over about 0.1 eV, is highest (1.11) at −0.55 eV. It stays above half of that from −1.03 to −0.23 eV. Within 1.5 eV of the Fermi level it is lowest (0.25) at the upper end of that range.", "The remaining notes are on the crystal's structure and ground state.", "The magnetic order is undecided, since the lowest states are too close to rank with confidence. DFT often gives a metal weak moments that the real one lacks, so this one's may not be real."]}, "run_times": {"this_property": ["Our DFT code, r²SCAN single point with density of states, 4 runs (6 atoms, 3,136-point k-mesh for the density of states, spin-polarised): from 14 s (576 k-points) to 45 s (1,872 k-points) on 16 vCPUs, summing to 1.9 min."]}}